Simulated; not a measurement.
{"material": "amorphous SiO₂/largely crystalline HfO₂ with an oxide layer of 75% Ra and 25% Y", "family": "dipole layers between amorphous silica and largely crystalline hafnia", "design": {"dopant": "Ra", "codopant": "Y", "share": 25}, "added_cations_1e14_per_cm2": {"Ra": 5.44, "Y": 1.81}, "method": "Learned potentials made this structure. NEP89 quenched the two films, and PET-MAD relaxed them, and then, with every mass set to 25 u, melted the middle of the stack at 5000 K, held it at 3200 K for 4.5 ps, cooled it to 1400 K in 9 ps and then to 100 K, and relaxed it. r²SCAN at 500 eV (PAW, Γ point, dipole correction) then relaxed it for up to 12 steps, towards 0.12 eV/Å. Atoms tagged 0 stayed where the potentials put them, and those tagged 2 moved as one body. The undoped stacks' and crystalline oxides' values were calculated beforehand in the DFT code, with the same PAW files. A threshold shift is the vacuum step of a blank, which is the same stack with a layer of HfO₂, less this stack's.", "check_against_measurements": "This method missed its check: for six elements, differences between mean shifts were 0.32 V off, where 0.25 was allowed and predicting no change gives 0.44. That supports a large change's direction, and not its size. The other quantities are unchecked. No measured shift was compared for Ra. Measured with Y alone, in other stacks: −0.14 V for 0.1 nm of its oxide, and −0.22 V for 0.7 nm (Zheng et al., IEEE Transactions on Electron Devices, 2022).", "limits": "There is no silicon channel, gate metal or fixed charge, and the layer was put at the interface by hand. The potentials have no explicit long-range electrostatics. PET-MAD's energies favour large dipoles more than r²SCAN's do, so it probably exaggerates differences between layers. The slab's free faces can set its gap. The melt's height is fixed by an assumed volume for each oxide, which the added thickness mostly repeats.", "note": "This is one small glass. Its step scatters from glass to glass by 0.6 to 1.2 V, depending on the layer, so only the mean of many is a prediction. A state's shares are as the DFT code divides it among the atoms, and another division would give other shares.", "zero_of_the_shifts": "The blank only adds HfO₂ to HfO₂, which should shift nothing, yet its vacuum step lies 0.26 ± 0.05 V from that of the stack with no layer, for an unknown cause. So the zero of these shifts is unsure by about that much, and those from the blank were mostly more negative than the measured ones.", "threshold_shift_of_all_cells_V": {"mean": -0.952, "standard_error": 0.089, "cells": 128, "mean_from_the_stack_with_no_layer": -0.687}, "r2SCAN": {"vacuum_step_hafnia_less_silica_eV": -0.42, "slab_gap_eV": 3.99, "highest_filled_state_shares": {"Si": 0.0, "O": 0.92, "Hf": 0.02, "Ra": 0.05, "Y": 0.01}, "lowest_empty_state_shares": {"Si": 0.08, "O": 0.65, "Hf": 0.04, "Ra": 0.18, "Y": 0.06}, "threshold_shift_V": -1.106, "largest_force_left_eV_per_angstrom": 0.092, "dopants": {"Ra": {"effective_coordination_number": 5.27, "oxygen_bond_angstrom": 2.773, "share_of_its_oxygens_on_Si": 0.45, "share_of_its_oxygens_on_Hf": 0.62}, "Y": {"effective_coordination_number": 4.87, "oxygen_bond_angstrom": 2.237, "share_of_its_oxygens_on_Si": 0.4, "share_of_its_oxygens_on_Hf": 0.7}}, "Si_O_Si_bridges": 43, "oxygens_on_one_Si": 10, "O_O_bonds": 0}, "structure_from_the_learned_potentials": {"cell_angstrom": [10.5, 10.5, 30.0], "elements": "Si Si O O Si O Si O Si Si O O O O O O Si O O Si O O Si O O O O O Si O O O O Si O O Si Si O O Si O Si Si O O Si Si O O O O O O Si O O O O O O O Si O O Si O Si Si O O Si O O O Hf Hf O Hf Hf O Hf Hf O O O O O O Hf O O O O O O O O O Hf Hf O O O Hf Hf O O O Hf O O O O Hf O Hf O O Hf Hf O Hf Hf Hf Hf O O O O O Hf O Hf O O O O O Hf O O O Hf O Ra O O Ra O Ra Y O Y Ra Ra O Ra O O O", "tags": "10101111000111100010000110110000000110011110001110101001110001100001000111221222111212212211122122212112111212222121112212112121112222112121112211111111111111111", "positions_angstrom": [[0.639, 3.869, 11.787], [3.743, 7.962, 6.173], [6.444, 4.703, 14.912], [6.683, 7.696, 8.068], [7.299, 5.508, 16.053], [1.171, 7.757, 9.557], [8.14, 9.788, 10.984], [2.728, 5.647, 9.257], [7.82, 4.75, 7.226], [2.595, 2.684, 7.503], [5.491, 1.182, 6.34], [0.537, 1.085, 10.671], [8.753, 1.269, 18.782], [2.342, 10.451, 15.124], [6.852, 9.942, 10.018], [7.615, 5.301, 8.745], [2.109, 6.927, 8.483], [10.08, 1.79, 8.339], [6.478, 6.744, 10.523], [6.416, 6.373, 8.953], [4.412, 10.348, 8.302], [3.906, 3.559, 7.822], [4.159, 0.345, 6.765], [5.846, 0.573, 13.332], [8.671, 0.581, 11.895], [9.396, 4.462, 7.063], [4.733, 0.683, 10.806], [3.156, 0.401, 12.692], [6.806, 7.455, 6.457], [1.114, 6.364, 7.351], [6.284, 1.548, 8.836], [2.072, 2.208, 8.939], [2.573, 7.153, 5.321], [4.028, 4.717, 8.943], [5.128, 5.672, 8.29], [0.2, 3.639, 10.217], [10.061, 8.037, 9.572], [6.64, 1.864, 7.271], [7.368, 5.939, 6.201], [2.206, 3.39, 11.846], [2.021, 10.19, 13.55], [0.519, 5.274, 12.507], [10.245, 1.11, 12.056], [9.496, 8.738, 6.529], [3.752, 9.564, 5.873], [1.523, 3.654, 6.829], [4.644, 1.009, 12.404], [0.579, 2.213, 9.512], [4.397, 4.082, 10.384], [0.493, 5.216, 5.133], [7.932, 5.972, 12.61], [6.892, 3.44, 6.994], [10.192, 2.681, 12.548], [9.544, 8.254, 8.09], [1.056, 6.641, 5.759], [9.246, 6.878, 10.378], [9.569, 9.406, 10.304], [0.51, 0.229, 13.162], [3.296, 7.754, 7.738], [2.926, 1.389, 6.612], [8.011, 1.134, 6.873], [7.807, 8.478, 11.918], [3.765, 3.875, 11.872], [10.473, 7.84, 5.576], [5.292, 7.533, 5.841], [9.605, 1.288, 6.845], [10.063, 10.273, 6.463], [5.522, 0.298, 9.478], [0.107, 3.94, 6.125], [7.954, 8.522, 5.986], [10.096, 2.412, 5.737], [7.92, 6.877, 11.337], [5.825, 0.625, 19.111], [8.389, 2.156, 21.071], [1.794, 3.984, 23.05], [8.513, 0.483, 24.432], [6.991, 2.243, 19.509], [4.512, 7.489, 22.856], [3.266, 0.485, 24.441], [5.927, 2.235, 23.331], [5.438, 7.405, 19.076], [1.671, 8.98, 19.492], [1.739, 2.387, 19.354], [9.764, 3.987, 22.845], [8.517, 9.447, 20.446], [9.763, 0.486, 22.849], [4.562, 2.238, 24.808], [5.713, 9.185, 21.264], [4.512, 0.489, 22.853], [0.68, 5.735, 23.331], [0.487, 2.323, 21.135], [2.656, 4.212, 19.661], [6.306, 5.502, 17.338], [9.761, 7.486, 22.846], [1.793, 7.487, 23.051], [0.788, 0.446, 19.145], [9.811, 2.238, 24.805], [7.371, 9.236, 24.855], [7.37, 5.731, 24.86], [9.658, 0.551, 20.613], [5.927, 9.235, 23.333], [0.008, 3.521, 18.829], [5.443, 3.757, 19.192], [2.12, 2.235, 24.867], [9.526, 7.647, 20.734], [8.962, 2.983, 17.414], [3.574, 7.182, 15.143], [2.121, 9.236, 24.866], [0.475, 9.267, 21.225], [3.265, 7.485, 24.443], [7.042, 0.485, 23.04], [4.512, 3.993, 22.856], [1.792, 0.485, 23.053], [3.327, 9.538, 20.479], [0.68, 2.235, 23.335], [5.719, 2.258, 21.238], [6.493, 5.666, 19.297], [5.306, 5.673, 21.081], [9.812, 9.231, 24.806], [8.516, 7.482, 24.432], [9.601, 3.859, 20.732], [7.369, 2.233, 24.854], [4.726, 0.4, 20.758], [4.364, 7.658, 20.693], [0.679, 9.234, 23.334], [2.09, 8.407, 15.772], [7.043, 3.985, 23.041], [2.597, 7.187, 19.916], [8.021, 6.794, 19.791], [3.298, 1.895, 20.533], [7.039, 7.483, 23.048], [3.265, 3.985, 24.442], [9.811, 5.732, 24.802], [8.515, 3.982, 24.43], [10.432, 5.702, 21.077], [1.059, 6.647, 15.386], [4.562, 5.736, 24.817], [8.038, 4.124, 19.406], [2.119, 5.736, 24.862], [4.232, 3.769, 20.768], [0.027, 7.854, 19.027], [7.529, 7.072, 15.651], [4.564, 9.238, 24.812], [5.925, 5.733, 23.339], [3.89, 5.208, 12.767], [9.513, 7.725, 14.189], [0.154, 9.151, 16.0], [2.369, 9.028, 17.611], [1.216, 5.807, 18.03], [7.036, 2.517, 17.319], [7.624, 2.619, 13.876], [0.797, 0.574, 16.74], [4.586, 2.662, 12.587], [2.17, 6.312, 13.551], [7.388, 9.096, 18.101], [5.643, 7.172, 13.723], [1.923, 8.562, 13.441], [4.633, 3.182, 16.529], [9.753, 1.915, 16.019], [8.717, 4.734, 16.383], [2.259, 2.152, 17.474]]}, "structure_after_r2SCAN": {"cell_angstrom": [10.5, 10.5, 30.0], "elements": "Si Si O O Si O Si O Si Si O O O O O O Si O O Si O O Si O O O O O Si O O O O Si O O Si Si O O Si O Si Si O O Si Si O O O O O O Si O O O O O O O Si O O Si O Si Si O O Si O O O Hf Hf O Hf Hf O Hf Hf O O O O O O Hf O O O O O O O O O Hf Hf O O O Hf Hf O O O Hf O O O O Hf O Hf O O Hf Hf O Hf Hf Hf Hf O O O O O Hf O Hf O O O O O Hf O O O Hf O Ra O O Ra O Ra Y O Y Ra Ra O Ra O O O", "tags": "10101111000111100010000110110000000110011110001110101001110001100001000111221222111212212211122122212112111212222121112212112121112222112121112211111111111111111", "positions_angstrom": [[0.543, 3.871, 11.784], [3.743, 7.962, 6.173], [5.959, 4.541, 14.937], [6.683, 7.696, 8.068], [6.686, 5.244, 16.205], [1.159, 7.766, 9.537], [8.098, 9.753, 11.061], [2.729, 5.648, 9.241], [7.82, 4.75, 7.226], [2.595, 2.684, 7.503], [5.491, 1.182, 6.34], [0.479, 1.096, 10.692], [7.836, 0.879, 18.878], [2.058, 10.294, 15.207], [6.777, 9.94, 10.122], [7.615, 5.301, 8.745], [2.109, 6.927, 8.483], [10.08, 1.79, 8.339], [6.469, 6.776, 10.505], [6.416, 6.373, 8.953], [4.412, 10.348, 8.302], [3.906, 3.559, 7.822], [4.159, 0.345, 6.765], [5.727, 0.436, 13.244], [8.6, 0.582, 11.913], [9.396, 4.462, 7.063], [4.583, 0.678, 10.773], [3.042, 0.234, 12.78], [6.806, 7.455, 6.457], [1.114, 6.364, 7.351], [6.284, 1.548, 8.836], [2.072, 2.208, 8.939], [2.573, 7.153, 5.321], [4.028, 4.717, 8.943], [5.128, 5.672, 8.29], [0.152, 3.648, 10.191], [10.039, 8.045, 9.589], [6.64, 1.864, 7.271], [7.368, 5.939, 6.201], [2.1, 3.348, 11.82], [1.824, 10.062, 13.608], [0.442, 5.271, 12.513], [10.162, 1.135, 12.077], [9.496, 8.738, 6.529], [3.752, 9.564, 5.873], [1.523, 3.654, 6.829], [4.483, 0.912, 12.402], [0.572, 2.214, 9.531], [4.344, 4.046, 10.383], [0.493, 5.216, 5.133], [7.856, 5.808, 12.506], [6.892, 3.44, 6.994], [10.071, 2.714, 12.53], [9.544, 8.254, 8.09], [1.056, 6.641, 5.759], [9.227, 6.864, 10.357], [9.502, 9.405, 10.296], [0.416, 0.32, 13.218], [3.296, 7.754, 7.738], [2.926, 1.389, 6.612], [8.011, 1.134, 6.873], [7.841, 8.411, 11.986], [3.659, 3.829, 11.868], [10.473, 7.84, 5.576], [5.292, 7.533, 5.841], [9.605, 1.288, 6.845], [10.063, 10.273, 6.463], [5.488, 0.314, 9.514], [0.107, 3.94, 6.125], [7.954, 8.522, 5.986], [10.096, 2.412, 5.737], [7.914, 6.843, 11.336], [4.907, 0.267, 19.211], [7.472, 1.754, 21.158], [0.813, 3.596, 23.152], [7.533, 0.095, 24.534], [6.079, 1.87, 19.58], [3.531, 7.101, 22.959], [2.286, 0.097, 24.544], [4.947, 1.846, 23.433], [4.46, 6.968, 19.155], [0.776, 8.643, 19.545], [0.856, 2.014, 19.458], [8.784, 3.599, 22.948], [7.62, 9.062, 20.548], [8.783, 0.098, 22.952], [3.582, 1.85, 24.91], [4.776, 8.792, 21.362], [3.532, 0.101, 22.956], [-0.3, 5.347, 23.434], [-0.432, 1.916, 21.248], [1.691, 3.85, 19.88], [5.612, 5.162, 17.427], [8.781, 7.098, 22.949], [0.812, 7.099, 23.154], [-0.093, 0.103, 19.15], [8.83, 1.85, 24.908], [6.39, 8.848, 24.958], [6.39, 5.343, 24.963], [8.737, 0.166, 20.669], [4.947, 8.847, 23.436], [-0.892, 3.128, 18.96], [4.506, 3.409, 19.256], [1.14, 1.847, 24.969], [8.642, 7.276, 20.782], [8.16, 2.563, 17.527], [3.433, 7.446, 15.009], [1.141, 8.848, 24.968], [-0.422, 8.901, 21.302], [2.285, 7.097, 24.545], [6.062, 0.097, 23.142], [3.532, 3.604, 22.958], [0.812, 0.097, 23.155], [2.402, 9.165, 20.597], [-0.301, 1.847, 23.437], [4.803, 1.885, 21.336], [5.597, 5.293, 19.403], [4.395, 5.291, 21.205], [8.831, 8.843, 24.908], [7.536, 7.094, 24.535], [8.693, 3.474, 20.838], [6.389, 1.845, 24.957], [3.814, 0.018, 20.852], [3.421, 7.276, 20.784], [-0.302, 8.846, 23.437], [1.803, 8.248, 15.902], [6.062, 3.597, 23.143], [1.663, 6.843, 19.986], [7.096, 6.452, 19.894], [2.398, 1.509, 20.625], [6.059, 7.095, 23.15], [2.285, 3.597, 24.544], [8.831, 5.344, 24.905], [7.535, 3.594, 24.533], [9.51, 5.321, 21.186], [1.071, 6.35, 15.523], [3.582, 5.348, 24.92], [7.112, 3.768, 19.593], [1.139, 5.348, 24.964], [3.321, 3.395, 20.86], [-0.865, 7.512, 19.064], [7.029, 6.809, 15.916], [3.584, 8.85, 24.914], [4.945, 5.345, 23.441], [3.754, 5.197, 12.707], [9.239, 7.045, 14.497], [-0.138, 8.9, 15.806], [1.737, 8.837, 17.767], [0.367, 5.401, 18.132], [6.221, 2.21, 17.431], [7.324, 2.603, 13.792], [0.23, 0.315, 16.693], [4.431, 2.577, 12.584], [2.091, 6.343, 13.578], [6.378, 8.686, 18.218], [5.555, 7.127, 13.669], [1.563, 8.478, 13.378], [3.957, 2.995, 16.595], [9.042, 1.577, 16.12], [8.073, 4.404, 16.573], [1.484, 1.926, 17.594]]}, "run_times": ["melt and quench of 2 cells with the learned potential PET-MAD, 64 runs (161 atoms): 4,298 to 8,013 s each on 4 vCPUs (AMD EPYC).", "r²SCAN relaxation, 128 runs (161 atoms): 317 to 2,439 s each on 16 vCPUs (AMD EPYC, Intel Xeon).", "HSE06 single point, 4 runs (161 atoms): 705 to 939 s each on 16 vCPUs (AMD EPYC, Intel Xeon)."]}